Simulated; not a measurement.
{"fragment": "CH2CCHCHCHCHCC", "formula": "C8H6", "face": "PtSi(011)", "about": "Part of a network of reactions for the thermal atomic layer deposition of PtSi on itself. The slab was cut from the crystal at rev-vdW-DF2's lattice (a = 5.657, b = 3.626, c = 5.967 Å), and is 8.2 Å thick, with its lowest 50% of atoms held and Si outermost. In rev-vdW-DF2 it had the lowest surface energy of 37 endings of 9 low-index faces that aren't polar, each in its smallest cell, at chemical potentials midway between those of the film's equilibria with its two neighbouring solids. In rev-vdW-DF2's tests of this slab with Cl, CO and an adatom, a finer k-mesh than the energies' moved an energy of adsorption by up to 0.02 eV (1.4%), and more held layers by 0.11 eV (9.7%), where the percentages are of those energies' mean size.", "method": "Plane-wave PAW DFT. rev-vdW-DF2 made the structures and vibrations, from starts that learned potentials proposed, and r²SCAN+rVV10, optB88-vdW and RPBE are single points on those structures. optB88-vdW is close kin to rev-vdW-DF2, so their agreement shows little, and RPBE has no dispersion, so it binds large fragments too weakly. A star marks what is adsorbed. Each fragment is alone in its cell on a clean face, where a film that grows is crowded and rough. Energies are electronic, with no zero-point energy unless they say so. The slab is Pt48Si48, with its lowest 48 atoms held, in a cell of 1.58 nm² by 25 Å, with a dipole correction. Its k-mesh is 2×2 shifted for structures and 2×2 shifted for energies, which are extrapolated from a Gaussian smearing of 0.2 eV. Each energy had a search for lower electronic states. rev-vdW-DF2's also tested for a magnet, and the other methods have spin only where it found one. Free molecules and solids were relaxed in rev-vdW-DF2 too, in cells and meshes of their own, and each method has one cutoff for them and the slab. Atoms count as bonded within 1.22 times the sum of their covalent radii plus 0.1 Å, and hollows of different stacking aren't told apart. Wavenumbers are with the slab held still, so by the reduced mass the stretch of a bond to one of its atoms is too low, by up to about half where that atom is much the lighter.", "search": "The learned potential PET-MAD relaxed 112 starts, which were made by docking it at random sites. It then tried 96 changes to the lowest. Another learned potential relaxed 144 more starts. DFT relaxed 3 of the proposed structures.", "known_errors": ["Against 9 binding energies of H, O and small molecules on Ru, Rh and Ir, derived from measurements, the mean absolute error was 0.33 eV (29% of the mean size) in rev-vdW-DF2, 0.49 (43%) in r²SCAN+rVV10, 0.33 (29%) in optB88-vdW and 0.29 (25%) in RPBE. In rev-vdW-DF2, all of them were too strong. RPBE's error is mostly that of NH₃ and two alkanes, which it binds too weakly or not at all. In rev-vdW-DF2, 7 differences between them of over 0.2 eV (0.61 on average) were 25% off, and 100% had the right sign. So rev-vdW-DF2 missed our pass mark (0.2 eV and 25%, with differences under 50% off and 85% right in sign). Trends between faces are barely tested. No measured case had a halogen, a precursor or a large ligand, or was on Mo or a compound.", "A random 75 early fragments were searched again, about three times as hard and from another seed. In rev-vdW-DF2 that found a state over 0.1 eV lower (3% of a mean formation energy) in 6 of them, by at most 0.8 eV. The larger ones among them had had about 50 to 65 starts on PET-MAD, where later ones have 112."], "first_starts_that_became_something_else_on_PET-MAD": {"cyclo[C(CH2)CCCHCHCHCH]*": 3, "cyclo[C(C)C(CH2)CHCHCHCH]*": 3, "cyclo[C(CH2)CH(CC)CHCHCH]*": 1, "cyclo[CCCH(CHCCH2)CHCH]*": 1, "others": 2}, "formation_energy_eV": {"reaction": "8 CH4(g) → CH2CCHCHCHCHCC* + 13 H2(g)", "rev-vdW-DF2": 9.7, "r²SCAN+rVV10": 10.6, "optB88-vdW": 9.49, "RPBE": 11.46, "range": "1.97 eV, 19% of their mean size (1.11 eV without RPBE)", "signs": "agree"}, "in_rev-vdW-DF2": {"bonded": "C to 1 Si (×3)", "bonds_to_the_slab_Å": {"C1–Si(s)": [1.79], "C11–Si(s)": [1.88], "C12–Si(s)": [1.95]}, "own_bonds_Å": {"C1–C2": 1.24, "C2–C3": 1.39, "C3–C5": 1.39, "C5–C7": 1.4, "C7–C9": 1.4, "C9–C11": 1.4, "C11–C12": 1.53}, "bader_charge_e": -2.01, "bader_charges_e": {"C1": -0.68, "C2": -0.29, "C3": 0.05, "C5": 0.01, "C7": -0.02, "C9": 0.0, "C11": -0.71, "C12": -0.58}, "work_function_eV": {"clean": 5.07, "with_it": 4.55}, "largest_move_of_a_slab_atom_Å": 0.21, "poses_and_their_eV_above_it_on_the_structures_mesh": [["C to 1 Si (×3)", 0.0], ["C to 1 Si (×2)", 0.16], ["C to 1 Si (×3)", 0.33]], "structure_Å": "C1 0.00 0.00 1.62; C2 -0.05 -0.74 2.61; C3 -0.22 -1.61 3.68; H4 -0.62 -1.19 4.61; C5 0.01 -2.98 3.62; H6 -0.27 -3.56 4.51; C7 0.56 -3.68 2.54; H8 0.91 -3.11 1.67; C9 0.68 -5.08 2.53; H10 0.27 -5.61 3.40; C11 1.30 -5.85 1.53; C12 1.37 -7.37 1.71; H13 0.67 -7.69 2.50; H14 2.38 -7.71 1.98; Si(s) -0.27 0.57 -0.06; Si(s) 2.02 -5.15 -0.05; Si(s) 0.91 -8.16 -0.01"}, "run_times": ["a search for a fragment's poses with the learned potential PET-MAD (110 atoms): 1,260 s on 16 vCPUs (Intel Xeon).", "relaxations with a learned potential, and not DFT (110 atoms): 24 s on one shared H100.", "rev-vdW-DF2 relaxation of a slab, 4 runs (96 to 110 atoms): 43 to 228 s each on 16 vCPUs (AMD EPYC, Intel Xeon).", "rev-vdW-DF2 single point on a slab, with a search for lower electronic states, 3 runs (96 to 110 atoms): 25 to 639 s each on 16 vCPUs (AMD EPYC, Intel Xeon).", "r²SCAN+rVV10 single point on a slab, with a search for lower electronic states, 2 runs (96 to 110 atoms): 137 to 262 s each on 16 vCPUs (AMD EPYC, Intel Xeon).", "optB88-vdW single point on a slab, with a search for lower electronic states, 2 runs (96 to 110 atoms): 42 to 189 s each on 16 vCPUs (AMD EPYC, Intel Xeon).", "RPBE single point on a slab, with a search for lower electronic states, 2 runs (96 to 110 atoms): 25 to 87 s each on 16 vCPUs (AMD EPYC, Intel Xeon).", "rev-vdW-DF2 force constants of an adsorbate by finite differences in the DFT code, 3 runs (110 atoms): 615 to 1,778 s each on 16 vCPUs (Intel Xeon)."]}